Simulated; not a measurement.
{"formula": "ScRu3Ga4", "space_group": "Pmma", "property": "orbital make-up of the electronic states", "method": {"name": "r²SCAN, with Löwdin's projections of the states", "program": "our DFT code", "known_error": "In our tests on 61 crystals, our DFT code and VASP agreed within 0.05 eV on a centre and 1 point on a share nine times in ten, but another choice of orbitals often changes a share by 10 to 60% of itself, and typically moves a centre by 0.1 eV, or by 0.3 for an early metal's d and 0.7 for a metal's p."}, "notes": ["Our DFT code projects the states on free atoms' orbitals, made orthogonal by Löwdin's method, and our own script averages over energy, so counts and shares are approximate.", "A shell's centre is the mean energy of the middle 80% of its filled states, over all its element's atoms, and its marks are the means around their 10% and 90% points. Its count includes its share of the bonds, so a formally empty shell has one too.", "Energies are from the Fermi level, and states are counted down to −12 eV, or −17 for Sc 3d, Ga 4s and Ga 4p. A shell may have gaps between its marks, so its centre is a mean and needn't be a level. Weight in a distant band can pull a mark far out, and the centre too.", "Densities of states are of both spins, and are converged to about 5%, except beside narrow peaks and in dips. Those at the Fermi level are averaged over about 0.1 eV, so beside a steep edge they take in its tail.", "The rest of the states lies in shells that aren't named, such as most elements' outer s, or in no orbital, as between the atoms. Most metals' empty p shells aren't projected on, so their neighbours' counts and shares take in part of that weight.", "The d shell of Sc is wide enough to take in part of the neighbours' states, so its weight in the filled states and at the Fermi level can be too high."], "values": {"filled_shells": {"Sc 3d": {"electrons_per_atom": 1.9, "centre_eV": -2.57, "lower_mark_eV": -6.6, "upper_mark_eV": -0.3}, "Ru 4d": {"electrons_per_atom": 7.5, "centre_eV": -2.38, "lower_mark_eV": -5.1, "upper_mark_eV": -0.8}, "Ga 4s": {"electrons_per_atom": 1.0, "centre_eV": -7.53, "lower_mark_eV": -9.7, "upper_mark_eV": -4.2}, "Ga 4p": {"electrons_per_atom": 2.1, "centre_eV": -3.93, "lower_mark_eV": -8.0, "upper_mark_eV": -1.2}}, "states_at_the_fermi_level_per_eV_per_atom": 0.4, "mean_states_per_eV_per_atom_in_ranges_from_the_fermi_level": {"−1.5 to 0 eV": 0.67, "−0.3 to 0 eV": 0.41, "0 to 0.3 eV": 0.46, "0 to 1.5 eV": 0.56}, "shares_at_the_fermi_level_percent": {"Ru 4d": 48, "Sc 3d": 21, "Ga 4p": 19, "Ga 4s": 6, "the rest": 6}, "states_at_the_fermi_level_per_eV_per_atom_of_its_element": {"Sc 3d": 0.66, "Ru 4d": 0.5, "Ga 4s": 0.049, "Ga 4p": 0.15}}, "structure": {"cell": {"a": 8.606, "b": 6.25, "c": 4.334}, "sites": [["Sc", "2a", 0, 0, 0], ["Ru", "2b", 0, 0.5, 0], ["Ru", "2e", 0.25, 0, 0.459], ["Ru", "2f", 0.25, 0.5, 0.504], ["Ga", "4h", 0, 0.275, 0.5], ["Ga", "4k", 0.25, 0.2765, 0.9982]], "relaxed_in": "r²SCAN", "starting_structure": "a calculated one from the Alexandria database"}, "ground_state": {"method": "r²SCAN", "program": "our DFT code", "energy_above_hull_meV_per_atom": 87, "magnetic_order": "none"}, "notes_on_the_results": {"notes": ["Within 1.5 eV of the Fermi level the density of states, per eV and atom and averaged over about 0.1 eV, is highest (1.33) at the lower end of that range. Within 1.5 eV of the Fermi level it is lowest (0.40) at the Fermi level."]}, "run_times": {"this_property": ["Our DFT code, r²SCAN single point with density of states (16 atoms, 192 k-points, 1,320-point k-mesh for the density of states): 71 s on 16 vCPUs (Intel Xeon)."]}}